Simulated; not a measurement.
{"formula": "Ba2CaSnSe4", "space_group": "P2/m", "property": "vacancy", "of": {"defect": "Sn vacancy", "charge": 0}, "method": {"name": "r²SCAN+rVV10 supercell, relaxed in a fixed cell", "program": "dft", "known_error": "In 25 pure metals the vacancy's energy was 0.3 eV from the measured one on average and up to 1.1 eV off, and five vacancies other than O's in compounds with a gap were 0.2 to 1.1 eV too low; no alloy or metallic compound was checked, and of magnetic compounds only two oxides, whose O vacancies were 0.3 and 0.9 eV too high."}, "notes": ["It is in a supercell of 64 atoms that repeats every 12.6 Å.", "In the compound the chemical potential of Sn is at most its element's, and wherever it is lower, the vacancy costs less by as much.", "This functional tends to spread holes that may really be localised, with a distortion and a deep level, and no starting structure was made to localise a single one.", "Only the neutral defect was calculated, though in a crystal with a gap a charged one may cost less.", "The values leave out spin–orbit coupling.", "The remaining notes are on the crystal's structure and ground state.", "The gap in r²SCAN+rVV10 is typically 20 to 30% too narrow, by our tests."], "values": {"formation_energy_with_its_atom_put_in_its_element_eV": 2.27, "the_same_with_no_atom_moved_eV": 2.89, "element_as": "grey Sn (space group Fd-3m)", "change_of_net_moment_muB": 0.0}, "structure": {"cell": {"a": 7.681, "b": 4.445, "c": 7.739, "beta": 109.38}, "sites": [["Ba", "1a", 0, 0, 0], ["Ba", "1f", 0, 0.5, 0.5], ["Ca", "1e", 0.5, 0.5, 0], ["Sn", "1g", 0.5, 0, 0.5], ["Se", "2m", 0.2748, 0, 0.7617], ["Se", "2n", 0.2724, 0.5, 0.2532]], "relaxed_in": "r²SCAN+rVV10", "starting_structure": "a calculated one from the Alexandria database"}, "ground_state": {"method": "r²SCAN+rVV10", "program": "dft", "energy_above_hull_meV_per_atom": 75, "magnetic_order": "none"}, "notes_on_the_results": {"notes": ["Relaxing moves the nearest atoms: 6 Se by 0.06 to 0.18 Å outwards.", "The crystal's gap in r²SCAN+rVV10 is 1.71 eV, and the vacancy leaves 2.0 holes in the valence band or near it. Electrons or holes crowd the band of so small a cell, and an estimate of that, 0.07 eV, has been taken off the energy.", "A learned potential (PET-OMat) gave DFT its first guess, and found no other low minimum by pushing the atoms around this vacancy. Four further starting structures for DFT had a new bond between two of the vacancy's anions. Those gave no clearly lower form. Also relaxed: the same site from a starting structure with bonded anions, 0.41 eV higher (its largest move is Se's 1.00 Å and its shortest new contact is Se–Se at 2.44 Å); the same site from a starting structure with bonded anions, 1.00 eV higher (its largest move is Se's 1.28 Å and its shortest new contact is Se–Se at 2.44 Å). A hybrid might put the form with bonded anions lowest, since a functional without exact exchange favours holes that are spread out. HSE with 34.5% exact exchange and spin–orbit coupling puts the Te–Te pair of CdTe's Cd vacancy 0.52 eV under the tetrahedral form (Kavanagh et al., arXiv:2103.00984)."]}, "run_times": {"this_property": ["The learned potential PET-OMat, relaxations of a supercell with a vacancy (63 atoms, 1 defect position): 44 s on 16 vCPUs (AMD EPYC).", "r²SCAN+rVV10 relaxation in a fixed cell, 6 runs (9 k-points): from 32 s (63 atoms, 5 steps) to 4.5 min (63 atoms, 12 steps) on 16 vCPUs, summing to 14 min.", "r²SCAN+rVV10 single point, 12 runs (63 atoms): from 23 s (9 k-points) to 4.2 min (9 k-points, spin-polarised) on 16 vCPUs, summing to 19 min.", "r²SCAN+rVV10 single point, 2 runs (8 atoms): 14 s (96 k-points) and 15 s (72 k-points) on 4 vCPUs (Intel Xeon).", "Together these used 9.0 vCPU-hours.", "Its runs, timed or not, include those on the perfect crystal, but not any shared ones behind its element's energy."]}}